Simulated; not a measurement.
{"formula": "C10H24BrN2NaO5", "space_group": "C2", "property": "spin–orbit splittings at the band edges", "method": {"name": "r²SCAN with spin–orbit coupling", "program": "dft", "known_error": "In our tests on 11 semiconductors with no atom heavier than tellurium, r²SCAN's split-off energies were typically 5% under the measured ones (in Carrier and Wei, arXiv:cond-mat/0403409), while its gaps are usually too narrow, and its spin splittings have had only one test against measurement (Sakano et al., arXiv:1205.3005)."}, "notes": ["The bands, and so the gap, were made self-consistent with spin–orbit coupling, with no atom moved.", "Coordinates of k are in the reciprocal axes of the conventional cell.", "The remaining notes are on the crystal's structure and ground state.", "The gap in r²SCAN+rVV10 is typically 20 to 30% too narrow, by our tests."], "structure": {"cell": {"a": 8.939, "b": 6.441, "c": 12.957, "beta": 104.75}, "sites": [["Na", "2a", 0, 0.0001, 0], ["C", "4c", 0.0826, 0.5277, 0.3559], ["C", "4c", 0.0776, 0.7439, 0.7795], ["C", "4c", 0.115, 0.3606, 0.7835], ["C", "4c", 0.1886, 0.5663, 0.6459], ["C", "4c", 0.226, 0.7986, 0.8641], ["O", "2a", 0, 0.6392, 0], ["O", "4c", 0.1549, 0.1922, 0.1282], ["O", "4c", 0.2119, 0.9559, 0.9181], ["N", "4c", 0.0776, 0.5498, 0.7147], ["H", "4c", -0.0138, 0.7247, 0.8205], ["H", "4c", 0.0339, 0.3483, 0.833], ["H", "4c", 0.0477, 0.871, 0.7219], ["H", "4c", 0.092, 0.5506, 0.0206], ["H", "4c", 0.1025, 0.2277, 0.73], ["H", "4c", 0.0858, 0.3892, 0.4048], ["H", "4c", 0.1092, 0.6662, 0.4054], ["H", "4c", 0.1627, 0.5126, 0.3056], ["H", "4c", 0.1776, 0.4252, 0.5982], ["H", "4c", 0.1572, 0.7022, 0.5948], ["H", "4c", 0.2325, 0.3742, 0.8324], ["H", "4c", 0.1957, 0.0818, 0.3022], ["Br", "2b", 0, 0.046, 0.5]], "relaxed_in": "r²SCAN+rVV10", "starting_structure": "a measured one from the Crystallography Open Database"}, "values": {"r²SCAN_gap_without_the_coupling_eV": 5.56, "r²SCAN_gap_with_the_coupling_eV": 5.46, "valence_top_at": "near k = (0.67, 0, −0.17)", "conduction_bottom_at": "Γ", "valence_spin_splitting_meV": 7, "conduction_spin_splitting_meV": 0, "conduction_spin_splitting_coefficient_α_eV_Å": "under 0.05"}, "ground_state": {"method": "r²SCAN+rVV10", "program": "dft", "energy_above_hull_meV_per_atom": 121, "magnetic_order": "none"}, "notes_on_the_results": {"notes": ["Without the coupling, the valence edge at the zone-boundary point k = (1, 0, −0.5) has three levels within 169 meV. With it, the second pair of levels there lies 111 meV lower than the first, and the third 426 meV lower. The closest fit to one threefold level has a split-off energy of 351 meV. That doesn't count as a value, since without the coupling another level lies only 229 meV beyond them, and may be among those pairs.", "Without the coupling, the conduction edge at Γ has three levels within 266 meV. With it, the second pair of levels there lies 195 meV higher than the first, and the third 266 meV higher. The closest fit to one threefold level has a split-off energy of under 1 meV. That doesn't count as a value, since unrelated levels can fit so small an energy by chance.", "Spins at the valence edge: the band's two branches lie 6.9 meV apart. The edge is a valley away from the k-points at which time reversal makes them meet, so it has no linear coefficient.", "Spins at the conduction edge: the band's two branches lie within 1 meV of each other. Near Γ they have no splitting that is linear in k, or one with a coefficient under 0.05 eV Å.", "The remaining notes are on the crystal's structure and ground state.", "Its volume ends 6% smaller than in the measured structure from which it began. The calculation leaves out thermal and zero-point expansion."]}, "run_times": {"this_property": ["r²SCAN single point (43 atoms, 30 k-points): 16 s on 4 vCPUs (AMD EPYC).", "r²SCAN single point (43 atoms, 120 k-points): 12 s on 16 vCPUs (AMD EPYC).", "r²SCAN single point with band energies, 2 runs (43 atoms, 30 k-points): 11 s (bands at 20 k-points) and 20 s (bands at 73 k-points) on 16 vCPUs (AMD EPYC).", "r²SCAN+SOC single point with band energies (43 atoms, 30 k-points, with a search for the band edges over many further k-points): 2.0 min on 16 vCPUs (AMD EPYC).", "Together these used 44 vCPU-minutes."]}}